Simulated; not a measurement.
{"formula": "AgSeF6", "space_group": "Fm-3m", "property": "phonon spectrum", "method": {"name": "harmonic phonons by finite displacements in r²SCAN", "program": "The DFT code for the forces and phonopy 4.13 for the interpolation, with our own scripts for the force constants and sums", "known_error": "In our tests on crystals that r²SCAN makes metals without moments, the entropy at 298 K was typically 2% from the measured one and at worst 13% too low (13 crystals), the highest optical frequency at Γ, without any longitudinal shift, typically 4% and at worst 14% (14), and the zone's boundary wasn't tested."}, "notes": ["The force constants are from frozen waves at 6 distinct wavevectors, on a superlattice that is at least 16 Å across. The softest waves were calculated again with more k-points.", "The electrons are smeared by 0.15 eV, which weakens any anomaly that comes from the Fermi surface.", "The sums over the modes are given whether or not the crystal survives to each temperature, and leave out anharmonicity, thermal expansion and the electrons' part.", "The k-points can move a metal's low modes far: in our tests a denser mesh raised one by half in one metal, and made a large imaginary one real in another.", "An instability that the Fermi surface causes between the calculated wavevectors could be missed, as could a weak one to a uniform strain.", "The Debye temperature is that of a Debye spectrum with the same mean frequency, and can lie far from the usual one, which rests on the sound waves.", "The dispersion's lines are in the reciprocal axes of the conventional cell, and run from Γ up to the wave that doubles the primitive cell. A point with * is interpolated, which is least sure for the lowest branches, and can make a real mode imaginary."], "caution": "Some of these results are doubtful; see the notes after them.", "structure": {"cell": {"a": 8.286}, "sites": [["Ag", "4a", 0, 0, 0], ["Se", "4b", 0.5, 0.5, 0.5], ["F", "24e", 0.2749, 0, 0]], "relaxed_in": "r²SCAN", "starting_structure": "a calculated one, made by putting other elements into a structure from the Materials Project or the Crystallography Open Database and relaxing it with the learned potential PET-OMat"}, "values": {"has_imaginary_modes": null, "highest_frequency_cm-1": 474, "optical_frequencies_at_gamma_cm-1": [23, 23, 23, 156, 156, 156, 172, 172, 172, 216, 216, 216, 252, 252, 252, 410, 410, 410, 425, 425, 474], "frequencies_at_zone_boundary_cm-1": {"X": [25, 37, 37, 57, 64, 64, 139, 147, 147, 175, 176, 176, 208, 209, 209, 242, 242, 254, 299, 421, 421, 421, 446, 450], "L": [44, 44, 60, 60, 61, 96, 129, 129, 138, 138, 138, 160, 163, 173, 173, 250, 250, 252, 376, 376, 385, 444, 456, 456]}, "dispersion_cm-1": {"(ζ, 0, 0)": {"ζ = 0": [0, 0, 0, 23, 23, 23, 156, 156, 156, 172, 172, 172, 216, 216, 216, 252, 252, 252, 410, 410, 410, 425, 425, 474], "ζ = 1/4*": [11, 11, 23, 36, 36, 47, 150, 154, 154, 171, 171, 172, 185, 215, 215, 251, 251, 252, 384, 412, 412, 424, 444, 466], "ζ = 1/2": [22, 22, 24, 54, 54, 64, 127, 150, 150, 155, 171, 171, 174, 212, 212, 249, 249, 252, 351, 416, 416, 423, 449, 457], "ζ = 3/4*": [24, 32, 32, 63, 63, 70, 134, 148, 148, 172, 174, 174, 175, 210, 210, 244, 244, 253, 318, 420, 420, 421, 446, 454], "ζ = 1": [25, 37, 37, 57, 64, 64, 139, 147, 147, 175, 176, 176, 208, 209, 209, 242, 242, 254, 299, 421, 421, 421, 446, 450]}, "(ζ, ζ, 0)": {"ζ = 0": [0, 0, 0, 23, 23, 23, 156, 156, 156, 172, 172, 172, 216, 216, 216, 252, 252, 252, 410, 410, 410, 425, 425, 474], "ζ = 1/4*": [16, 36, 36, 41, 46, 53, 147, 151, 153, 170, 170, 173, 180, 185, 214, 251, 251, 252, 384, 386, 414, 436, 449, 459], "ζ = 1/2": [32, 43, 54, 56, 60, 73, 127, 132, 140, 146, 148, 169, 170, 175, 209, 249, 249, 250, 343, 376, 425, 435, 449, 457], "ζ = 3/4*": [43, 47, 55, 62, 64, 66, 140, 141, 141, 171, 172, 173, 174, 177, 208, 244, 245, 252, 312, 390, 425, 439, 449, 450], "ζ = 1": [25, 37, 37, 57, 64, 64, 139, 147, 147, 175, 176, 176, 208, 209, 209, 242, 242, 254, 299, 421, 421, 421, 446, 450]}, "(ζ, ζ, ζ)": {"ζ = 0": [0, 0, 0, 23, 23, 23, 156, 156, 156, 172, 172, 172, 216, 216, 216, 252, 252, 252, 410, 410, 410, 425, 425, 474], "ζ = 1/8*": [24, 24, 31, 31, 31, 31, 153, 153, 155, 171, 172, 172, 205, 205, 208, 251, 251, 252, 398, 398, 407, 437, 437, 467], "ζ = 1/4*": [40, 40, 45, 47, 47, 61, 146, 146, 151, 168, 172, 172, 177, 177, 189, 251, 251, 252, 384, 384, 399, 449, 449, 454], "ζ = 3/8*": [46, 46, 56, 58, 58, 85, 133, 133, 144, 149, 149, 165, 168, 173, 173, 251, 251, 252, 378, 378, 388, 446, 455, 455], "ζ = 1/2": [44, 44, 60, 60, 61, 96, 129, 129, 138, 138, 138, 160, 163, 173, 173, 250, 250, 252, 376, 376, 385, 444, 456, 456]}}, "density_of_states": {"bin_width_cm-1": 25, "percent_of_modes": [1, 10, 14, 1, 0, 14, 15, 5, 3, 7, 6, 0, 1, 1, 1, 4, 4, 7, 6]}, "mean_frequency_cm-1": 209, "mean_frequency_by_element_cm-1": {"Ag": 124, "Se": 279, "F": 211}, "debye_temperature_of_the_mean_frequency_K": 401, "widest_gap_cm-1": 45, "branch_groups": [{"branches": 6, "range_cm-1": [0, 96], "kinetic_energy_percent": {"F": 74, "Se": 15, "Ag": 11}}, {"branches": 9, "range_cm-1": [126, 216], "kinetic_energy_percent": {"F": 72, "Ag": 25}}, {"branches": 3, "range_cm-1": [242, 254], "kinetic_energy_percent": {"F": 100}}, {"branches": 6, "range_cm-1": [299, 474], "kinetic_energy_percent": {"F": 69, "Se": 30}}], "zero_point_energy_meV_per_atom": 38.9, "vibrational_free_energy_meV_per_atom": {"50 K": 38, "100 K": 33, "200 K": 14, "298 K": -15, "600 K": -145, "1000 K": -376}, "vibrational_entropy_J_per_K_mol_atoms": {"50 K": 5.1, "100 K": 12.3, "200 K": 24.1, "298 K": 32.6, "600 K": 49.0, "1000 K": 61.5}, "isochoric_heat_capacity_J_per_K_mol_atoms": {"50 K": 7.3, "100 K": 13.8, "200 K": 20.0, "298 K": 22.4, "600 K": 24.2, "1000 K": 24.7}, "isochoric_specific_heat_at_298_K_J_per_g_K": 0.595, "mean_on_site_force_constant_N_per_m": {"Ag": 114, "Se": 489, "F": 70}, "rms_displacement_along_one_axis_at_298_K_Å": null, "rms_displacement_along_one_axis_at_0_K_Å": null}, "ground_state": {"method": "r²SCAN", "program": "dft", "energy_above_hull_meV_per_atom": 74, "magnetic_order": "none"}, "notes_on_the_results": {"notes": ["The mode of 23 cm⁻¹ at Γ is within the calculation's noise of zero, and so might be imaginary.", "The zone's boundary is listed only where a wave doubles the cell. The softest mode there has 100% of its kinetic energy on F, and moves the atoms mostly across the wavevector. F moves furthest.", "A mode at Γ or on the zone's boundary is too soft, beside the calculation's noise, to be sure of its frequency or that it's real, so the displacements are unsettled and may be far off, and the sums at 50 to 200 K are less sure than the rest.", "It's calculated as a metal, without LO–TO splitting, so if the real crystal has a gap, the top of each band of modes may be too low.", "The remaining notes are on the crystal's structure and ground state.", "In our runs, under 1% of the halogen-rich crystals that began from a measured structure were metals without moments. So the real crystal may distort, split its valences or take moments, and have a gap, though HSE06 seldom opened one in such a metal's own structure."]}, "run_times": {"this_property": ["r²SCAN single point, 4 runs (8 atoms): from 13 s (864 k-points) to 16 s (720 k-points) on 4 vCPUs (AMD EPYC), summing to 59 s.", "r²SCAN single point, 49 runs: from 20 s (8 atoms, 864 k-points) to 2.2 min (16 atoms, 864 k-points) on 16 vCPUs (AMD EPYC), summing to 64 min.", "phonopy, phonon spectrum and thermal properties from given force constants, 2 runs (8 atoms): 2 s each on 4 vCPUs (Intel Xeon).", "phonopy, phonon density of states from given force constants (8 atoms): 2 s on 4 vCPUs (Intel Xeon).", "phonopy, phonon dispersion from given force constants (8 atoms): 2 s on 4 vCPUs (Intel Xeon).", "Together these used 17 vCPU-hours."]}}